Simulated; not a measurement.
{"formula": "AuSc6S4", "space_group": "Cmcm", "property": "optical response and colour of a metal", "method": {"name": "r²SCAN", "program": "dft", "known_error": "In our tests on 21 metals, its reflectance near 633 nm missed the measured one by 4 percentage points in the median, but by 19 to 28 in copper, TiN and AuAl₂, and in an earlier test by 38 in VN."}, "notes": ["The spectrum is that of independent particles, without local fields or spin–orbit coupling. The free electrons' damping isn't calculated, but taken as 0.1 eV. The transitions between bands are smeared by 0.1 eV, and their lifetimes, which would smooth peaks and dips, are left out.", "A reflectance is a flat surface's at normal incidence, and the colour is that of its mirror reflection in daylight. They and ε are means over polarisations. The film is free-standing and has that mean ε, and the sunlight is AM1.5G. The sphere is far smaller than the wavelength, and a value for a range is a mean over photon energy.", "The lowest plasmon is taken as the first energy at which ε₁ rises through zero with an ε₂ under 2, or under 5 if that zero is sharp. The strongest peak of energy loss can lie far higher. Over 8 eV ε₁ often grazes zero, so the plasmon can be many eV wide, and another zero could have counted. Its energy hasn't been tested against measurement."], "values": {"unscreened_plasma_energy_of_free_electrons_eV": 2.91, "least_unscreened_plasma_energy_over_polarisations_eV": 1.96, "polarisation_of_plasmon_and_onset": "along a", "lowest_plasmon_eV": 12.29, "interband_onset_eV": null, "reflectance_percent": {"450 nm": 37, "550 nm": 48, "633 nm": 55, "650 nm": 56}, "permittivity_at_633_nm": {"ε1": -4.7, "ε2": 11}, "interband_ε2": {"0.5 eV": 62, "0.75 eV": 36, "1 eV": 26, "1.25 eV": 25, "1.5 eV": 17, "2 eV": 11, "3 eV": 5.3, "5 eV": 5.3}, "plasmonic_quality_−ε1/ε2_at_633_nm": 0.42, "colour_CIELAB": {"L*": 75, "a*": 2, "b*": 14, "C*": 14}, "sunlight_absorbed_by_an_opaque_piece_percent": 44, "daylight_through_a_10_nm_film_percent": 46, "width_of_hyperbolic_range_eV": 0.0, "absorption_of_a_small_sphere_in_water_um2_per_um3": {"400 to 700 nm": 32, "700 to 1350 nm": 7.2}, "mean_interband_ε2_from_800_to_2500_nm": 30}, "structure": {"cell": {"a": 3.652, "b": 12.114, "c": 18.816}, "sites": [["Au", "4c", 0, 0.1647, 0.25], ["Sc", "4a", 0, 0, 0], ["Sc", "4c", 0, 0.8396, 0.25], ["Sc", "8f", 0, 0.2732, 0.0872], ["Sc", "8f", 0, 0.4509, 0.6639], ["S", "8f", 0, 0.0885, 0.6233], ["S", "8f", 0, 0.3607, 0.5403]], "relaxed_in": "r²SCAN", "starting_structure": "a calculated one from the Alexandria database"}, "ground_state": {"method": "r²SCAN", "program": "dft", "energy_above_hull_meV_per_atom": 0, "magnetic_order": "none"}, "notes_on_the_results": {"notes": ["The free electrons' plasma energy is 2.91 eV (3.7 along a, 2.7 along b and 2.0 along c). The plasmon is given for light polarised along a, where the crystal conducts best. That polarisation's ε₁ first rises through zero at 2.79 eV, but with an ε₂ of 5.4 that is too damped to count as a plasmon. The lowest zero that is sharp, or has little loss, is the plasmon at 12.29 eV.", "Up to 8 eV, the mean ε₂ of the transitions between bands has a local peak of 6.7 at 6.3 eV. For light polarised along a, the ε₂ of the transitions between bands is already over 1 at 0.3 eV, the lowest energy that is looked at, so no onset is given. A clear window, in which it stays under 1 just above the plasmon, is looked for only where the plasmon lies under 5 eV.", "At 633 nm, depending on the polarisation, it reflects 57% along a, 52% along b and 57% along c, a contrast of 4 points by the unrounded values.", "Between 0.5 and 5 eV, a small sphere of it in water absorbs with its most prominent peak at 2.88 eV, where its cross-section for each volume is 41 μm² per μm³ and ε is −0.72 + 5.7i for the polarisation that absorbs most. The sphere's plasmon needs ε₁ near −3.5 and a small ε₂.", "From 0.45 eV to 1.30 eV, ε₁ is negative for one polarisation and positive for another, and that is the widest of several such stretches. But to count as hyperbolic it has to be larger in size than ε₂ in both, and no such range is 0.05 eV wide. Within that stretch it comes nearest at 0.64 eV, where ε is −46 + 58i along a, −29 + 47i along b and 11 + 39i along c."]}, "run_times": {"this_property": ["r²SCAN single point with independent-particle optics (22 atoms, 160 k-points, 293 bands, k·p interpolation between the k-points): 2.3 min on 16 vCPUs (AMD EPYC)."]}}